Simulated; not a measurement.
{"formula": "ScPd3", "space_group": "Pm-3m", "property": "relaxed structure and formation energy", "method": {"name": "r²SCAN", "program": "dft", "known_error": "On alloys and other crystals with few anions or none in our tests, it missed measured formation enthalpies by 0.05 eV per atom and volumes by 1.5% on average."}, "notes": ["A learned potential took the relaxation's first steps, and DFT finished it. No distortion of lower symmetry was looked for, except any that an order of spins or orbitals brings, so the crystal may be unstable against one.", "The hull is built from a list of measured and predicted phases of these elements, in the same method. Most of those were relaxed by a learned potential and then loosely by DFT, which in a few left the potential's cell as it was.", "In our tests the cohesive energies of 22 transition metals missed by 0.4 eV per atom on average, and a compound carries its elements' errors in proportion.", "The states at the Fermi level are averaged over about 0.1 eV.", "Our list of phases has no other structure of this formula, so none was compared."], "values": {"formation_energy_eV_per_atom": -0.867, "energy_above_hull_meV_per_atom": 0, "cohesive_energy_eV_per_atom": 4.95, "band_gap_eV": 0.0, "states_at_fermi_level_per_eV_per_atom": 0.59, "unenhanced_sommerfeld_coefficient_mJ_per_K2_per_mol_of_atoms": 1.4, "density_g_per_cm3": 9.64, "volume_Å3_per_atom": 15.69, "magnetic_order": "none", "dimensions_of_bonding": 3, "is_polar": false, "nearest_neighbours_Å": {"Sc–Pd": 2.81}, "neighbours": {"Sc": "12 Pd at 2.81 Å [cuboctahedron]", "Pd": "4 Sc at 2.81 Å and 8 Pd at 2.81 Å [cuboctahedron]"}, "shortest_distances_of_other_pairs_Å": {"Sc–Sc": 3.97}, "lowest_mixture_of_other_formulas": [{"formula": "Sc2Pd5", "space_group": "Pnma", "share_of_atoms": 0.7, "formation_energy_eV_per_atom": -0.899, "structure_is_by_analogy": true}, {"formula": "ScPd5", "space_group": "Cmmm", "share_of_atoms": 0.3, "formation_energy_eV_per_atom": -0.607, "structure_is_from": "OQMD"}], "energy_above_that_mixture_meV_per_atom": -56}, "measured": ["Measured at an unlisted temperature: a = 3.969 Å (Erdmann and Keller, Journal of Solid State Chemistry 7, 40, 1973; COD 1523568). The relaxed volume is 0.4% larger.", "Measured: volume 15.50 Å³/atom (diffraction).", "Measured: volume 15.63 Å³/atom (diffraction).", "Measured: volume 15.79 Å³/atom (diffraction)."], "structure": {"cell": {"a": 3.974}, "sites": [["Sc", "1a", 0, 0, 0], ["Pd", "3c", 0, 0.5, 0.5]], "relaxed_in": "r²SCAN", "before_relaxation": {"source": "a measured one from the Crystallography Open Database", "space_group": "Pm-3m", "cell": {"a": 3.969}, "sites": [["Sc", "1a", 0, 0, 0], ["Pd", "3c", 0, 0.5, 0.5]]}}, "notes_on_the_results": {"notes": ["The formation energy is relative to hcp Sc (ferromagnetic in r²SCAN, unlike the real metal; the moments lower it by about 40 meV per atom) and fcc Pd (ferromagnetic in r²SCAN, unlike the real metal; the moments lower it by about 10 meV per atom).", "The relaxed crystal is itself among the listed phases, one from the Materials Project, and the Materials Project or the COD lists a sample in its space group.", "No lower state came from starting with parallel spins."]}, "run_times": {"relaxation_and_ground_state": ["r²SCAN single point, 4 runs (4 atoms): from 2 s (500 k-points, light settings) to 7 s (500 k-points, spin-polarised, light settings) on 4 vCPUs, summing to 20 s.", "r²SCAN relaxation, 2 runs (4 atoms, 4 steps): 8 s (686 k-points) and 25 s (3,456 k-points) on 4 vCPUs (AMD EPYC).", "r²SCAN single point with band energies (4 atoms, 686 k-points, bands at 140 k-points): 6 s on 4 vCPUs (Intel Xeon).", "Together these used 3.9 vCPU-minutes."]}}